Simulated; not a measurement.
{"formula": "HfFeP", "space_group": "Pnma", "property": "magnetic moments under pressure", "method": {"name": "r²SCAN, from cells of slightly less and more volume with the shape and atoms relaxed, at 0 K", "program": "dft", "known_error": "In our tests of r²SCAN on three strongly magnetic metals, the net moment's fall with pressure was within 12% of the measured one in two of them, but three times too small in YFe₂, and in 29 crystals whose d ln m/d ln V was 1 or more, another meta-GGA found no magnetic order in half, and typically differed by a factor of two in the rest."}, "notes": ["The values leave out spin–orbit coupling.", "The remaining notes are on the crystal's structure and ground state.", "r²SCAN puts the magnetic metals Cr, Fe and Co too low in energy beside many of their compounds, so one that has been made can seem unstable, most of all where that element is among its competing phases.", "r²SCAN can give a metal moments that are too large, or that the real one lacks, and can choose the wrong order."], "structure": {"cell": {"a": 6.339, "b": 3.553, "c": 7.484}, "sites": [["Hf", "4c", 0.032, 0.25, 0.1732], ["Fe", "4c", 0.1334, 0.25, 0.5642], ["P", "4c", 0.2677, 0.25, 0.8746]], "relaxed_in": "r²SCAN", "starting_structure": "a calculated one from the Materials Project"}, "values": {"log_moment_slope_with_log_volume": 1.94, "hydrostatic_bulk_modulus_GPa": 169}, "ground_state": {"method": "r²SCAN", "program": "dft", "energy_above_hull_meV_per_atom": 19, "magnetic_order": "antiferromagnetic"}, "notes_on_the_results": {"notes": ["With 2% less and more volume (steps of 0.02 in ln V), and the shape and atoms relaxed, in the same magnetic order, the pressure changes by +3.52 and −3.24 GPa, which is a bulk modulus of 169 GPa. Each 1% of volume changes a by 0.30%, b by 0.25% and c by 0.45%.", "The integral of the spin density's size, which is 0.84 μB per atom, changes by −4.00% when squeezed and by +3.78% when stretched, so d ln m/d ln V is 1.94.", "The remaining notes are on the crystal's structure and ground state.", "The crystal lies 19 meV per atom above another structure of this formula, one built by analogy with a form of HfRuP, in space group P-62m."]}, "run_times": {"this_property": ["r²SCAN relaxation in a fixed cell, 6 runs (12 atoms, 540 k-points, spin-polarised): from 60 s (2 steps) to 94 s (4 steps) on 16 vCPUs (AMD EPYC), summing to 7.2 min."]}}